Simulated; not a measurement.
{"formula": "Fr2HCl", "space_group": "R-3m", "property": "spin–orbit splittings at the band edges", "method": {"name": "r²SCAN with spin–orbit coupling", "program": "dft", "known_error": "In our tests on 11 semiconductors with no atom heavier than tellurium, r²SCAN's split-off energies were typically 5% under the measured ones (in Carrier and Wei, arXiv:cond-mat/0403409), while its gaps are usually too narrow, and its spin splittings have had only one test against measurement (Sakano et al., arXiv:1205.3005)."}, "notes": ["The bands, and so the gap, were made self-consistent with spin–orbit coupling, with no atom moved.", "The crystal has an inversion, which with time reversal keeps every level twofold, so no band's spins are split.", "Coordinates of k are in the reciprocal axes of the conventional cell.", "The remaining notes are on the crystal's structure and ground state.", "Nearly all the compounds of Fr from which the hull is built are copies of like elements' compounds, so a missing competing phase is likelier than usual.", "The gap in r²SCAN+rVV10 is typically 20 to 30% too narrow, by our tests."], "structure": {"cell": {"a": 4.742, "c": 23.7}, "sites": [["Fr", "6c", 0, 0, 0.2589], ["H", "3a", 0, 0, 0], ["Cl", "3b", 0, 0, 0.5]], "relaxed_in": "r²SCAN+rVV10", "starting_structure": "a guess, made by putting other elements into another crystal's structure, with its cell estimated from like compounds, by learned potentials and a fit to DFT's volumes"}, "values": {"r²SCAN_gap_without_the_coupling_eV": 3.14, "r²SCAN_gap_with_the_coupling_eV": 3.13, "valence_top_at": "zone-boundary point k = (0.5, 0, 0.5)", "conduction_bottom_at": "zone-boundary point k = (0, 0, 1.5)", "valence_spin_splitting_meV": 0, "valence_spin_splitting_coefficient_α_eV_Å": 0, "conduction_spin_splitting_meV": 0, "conduction_spin_splitting_coefficient_α_eV_Å": 0}, "ground_state": {"method": "r²SCAN+rVV10", "program": "dft", "energy_above_hull_meV_per_atom": 30, "magnetic_order": "none"}, "notes_on_the_results": {"notes": ["Without the coupling, neither edge is a threefold level that lies clear of the other bands, so no split-off energy is given."]}, "run_times": {"this_property": ["r²SCAN single point, 2 runs (4 atoms): 5 s (64 k-points) and 5 s (256 k-points) on 4 vCPUs (Intel Xeon).", "r²SCAN single point with band energies, 2 runs (4 atoms, 64 k-points): 5 s (bands at 20 k-points) and 7 s (bands at 48 k-points) on 4 vCPUs (Intel Xeon).", "r²SCAN+SOC single point with band energies (4 atoms, 64 k-points, with a search for the band edges over many further k-points): 29 s on 16 vCPUs (Intel Xeon).", "Together these used 9.2 vCPU-minutes."]}}